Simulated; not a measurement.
{"formula": "LiVH4P4O14", "space_group": "P-1", "property": "refractive index and optical absorption", "method": {"name": "r²SCAN+U+rVV10 by independent particles, moved to HSE06's gap, without excitons, local fields, phonons or spin–orbit coupling", "program": "dft", "known_error": "We have no test on magnets, and in our tests on 54 other crystals with direct gaps over 1.2 eV, it missed the refractive index measured below the gap by 3% on average."}, "notes": ["In a magnet one shift for all transitions is crude, and those within an ion's own shell, which colour many such crystals, are missing. Local fields would lower the index and the absorption most for light polarised perpendicular to its layers. In our tests on four layered semiconductors, that index less the one within the layers was 0.2 to 0.6 too high, so a large birefringence may be half the real one, and a small one many times too small or of the wrong sign.", "The onsets share the error of HSE06's gap. In our tests on seven magnetic oxides of Ti or V, HSE06's gap was 0.9 to 2.2 eV wider than the measured one.", "The remaining notes are on the crystal's structure and ground state.", "In our tests on oxides, the gap in r²SCAN with a U missed measured ones by 0.5 eV on average, and was about as often too wide as too narrow.", "r²SCAN+U+rVV10 can choose the wrong magnetic order, or give one to a crystal that really has none."], "caution": "The crystal's structure or ground state is in some doubt; see the notes after the results.", "structure": {"cell": {"a": 5.303, "b": 6.994, "c": 7.504, "alpha": 87.26, "beta": 80.33, "gamma": 65.51}, "sites": [["Li", "1a", 0, 0, 0], ["V", "1c", 0, 0.5, 0], ["H", "2i", 0.0415, 0.8189, 0.445], ["H", "2i", 0.3334, 0.0585, 0.6735], ["P", "2i", 0.3332, 0.2468, 0.3174], ["P", "2i", 0.3647, 0.6577, 0.226], ["O", "2i", 0.1246, 0.2922, 0.1891], ["O", "2i", 0.1692, 0.695, 0.0887], ["O", "2i", 0.2254, 0.2159, 0.5085], ["O", "2i", 0.2249, 0.8233, 0.3827], ["O", "2i", 0.3585, 0.3365, 0.848], ["O", "2i", 0.4254, 0.4366, 0.3155], ["O", "2i", 0.3818, 0.9395, 0.7597]], "relaxed_in": "r²SCAN+U+rVV10 (U = 1 eV on V)", "starting_structure": "a calculated one from the Materials Project"}, "values": {"refractive_index_at_long_wavelengths": 1.61, "electronic_permittivity": 2.58, "refractive_index_at_589_nm": 1.62, "refractive_index_at_589_nm_by_polarisation": {"at 29° from b": 1.58, "nearly perpendicular to the bc plane": 1.64, "at 31° from c": 1.65}, "birefringence_at_long_wavelengths": 0.065, "birefringence_at_589_nm": 0.07, "abbe_number": 65, "onset_of_direct_absorption_at_1_per_μm_eV": 5.42, "onset_above_band_gap_eV": 1.82, "onset_of_direct_absorption_at_10_per_μm_eV": 5.56, "direct_absorption_at_589_nm_per_μm": 0, "efficiency_of_an_ideal_solar_cell_0.5_μm_thick_by_direct_absorption_percent": 0.0}, "ground_state": {"method": "r²SCAN+U+rVV10", "program": "dft", "energy_above_hull_meV_per_atom": 13, "magnetic_order": "antiferromagnetic"}, "notes_on_the_results": {"notes": ["Every transition is moved up by 1.66 eV, which makes the least direct gap 3.62 eV, as in HSE06. That is also its band gap, to within 0.02 eV.", "The transition across r²SCAN+U+rVV10's least direct gap is forbidden or nearly so: its Kane energy 2|p|²/m is under 0.01 eV. No transition at that point up to 3.0 eV higher has a mean Kane energy of 1 eV.", "Direct absorption that is under 1 per μm, but can still matter in a thick piece, begins at the least direct gap of 3.62 eV.", "Some polarisation reaches 1 per μm at 4.84 eV, and each has done so by 6.48 eV. But they don't all reach it at once until 7.66 eV.", "Up to 11 eV, the mean ε₂, smoothed by 0.1 eV, has peaks of 0.66 at 5.7 eV, 0.56 at 7.0 eV and 1.1 at 9.3 eV.", "The remaining notes are on the crystal's structure and ground state.", "The crystal's relaxation moved far from the starting structure."]}, "run_times": {"this_property": ["HSE06 single point with band energies (48 atoms, 18 k-points, bands at 6 k-points, spin-polarised): 55 s on 16 vCPUs (AMD EPYC).", "r²SCAN+U+rVV10 single point with independent-particle optics (48 atoms, 96 k-points, 253 bands, k·p interpolation between the k-points, spin-polarised): 2.7 min on 16 vCPUs (Intel Xeon).", "r²SCAN+U+rVV10 single point with independent-particle optics (48 atoms, 96 k-points, 1 k-point for the optics, 73 empty bands, spin-polarised): 2.7 min on 16 vCPUs (Intel Xeon).", "Together these used 1.7 vCPU-hours."]}}